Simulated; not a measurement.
{"formula": "Ba4Ag3Zn", "space_group": "Pmm2", "property": "plasma frequency and Fermi velocity", "method": {"name": "r²SCAN", "program": "The DFT code and BoltzTraP2 26.3.1", "known_error": "In our tests on 28 metals, its plasma frequencies missed the measured ones by 13% in the median and were mostly too high, most of all in the magnets Fe and FeSn, at 1.7 and 2.6 times the measured."}, "notes": ["BoltzTraP2 interpolated the bands from 840 irreducible k-points. The sums over the Fermi surface are at 300 K, without spin–orbit coupling. The plasma frequency is Drude's, unscreened. All electrons are taken to have one mean free path λ, which isn't calculated. Correlations that make electrons heavier are left out."], "structure": {"cell": {"a": 4.704, "b": 4.95, "c": 12.474}, "sites": [["Ba", "1a", 0, 0, 0], ["Ba", "1b", 0, 0.5, 0.2781], ["Ba", "1c", 0.5, 0, 0.501], ["Ba", "1d", 0.5, 0.5, 0.7776], ["Ag", "1a", 0, 0, 0.7034], ["Ag", "1b", 0, 0.5, 0.5743], ["Ag", "1c", 0.5, 0, 0.1959], ["Zn", "1d", 0.5, 0.5, 0.0805]], "relaxed_in": "r²SCAN", "starting_structure": "a calculated one from the Alexandria database"}, "values": {"plasma_frequency_eV": 3.07, "rms_fermi_velocity_1e5_m_per_s": 4.1, "resistivity_times_mean_free_path_1e-16_ohm_m2": 23.0, "lowest_plasma_frequency_eV": 2.2, "highest_plasma_frequency_eV": 3.78, "resistivity_times_mean_free_path_along_best_axis_1e-16_ohm_m2": 16.1, "resistivity_times_mean_free_path_along_worst_axis_1e-16_ohm_m2": 44.4}, "ground_state": {"method": "r²SCAN", "program": "dft", "energy_above_hull_meV_per_atom": 12, "magnetic_order": "none"}, "notes_on_the_results": {"notes": ["The plasma frequency is 3.78 eV along b, 3.03 along a and 2.20 along c, with a root mean square of 3.07. On their own k-mesh, these sums have 0.78 states per eV and atom at the Fermi level.", "The resistivity times λ is 16.1 × 10⁻¹⁶ Ω m² along b, 21.8 along a and 44.4 along c, with a harmonic mean of 23.0."]}, "run_times": {"this_property": ["r²SCAN single point with band energies (8 atoms, 168 k-points, bands at 63 k-points): 32 s on 4 vCPUs (AMD EPYC).", "r²SCAN single point with band energies, 6 runs (8 atoms, 168 k-points): from 20 s (bands at 140 k-points) to 55 s (bands at 840 k-points) on 16 vCPUs (AMD EPYC), summing to 3.1 min.", "BoltzTraP2, band interpolation and Boltzmann transport, 4 runs (8 atoms, 6 bands): from 4 s (63 irreducible k-points) to 7 s (840 irreducible k-points) on 4 vCPUs (AMD EPYC), summing to 20 s.", "Together these used 53 vCPU-minutes."]}}